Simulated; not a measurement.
{"material": "LaPt₂ on InP(001)", "family": "metallic compounds on III–V and II–VI semiconductors", "design": {"semiconductor": "InP", "face": "(001)", "contact": "LaPt2"}, "name": "LaPt₂ on InP(001)", "semiconductor": "InP", "semiconductor_face": "(001)", "contact": "LaPt2", "contact_structure": "relaxed from COD 1523578", "contact_space_group": "Fd-3m", "spin": "none, so any magnetic order is left out", "terminating_element": null, "segregated_element": null, "method": "Periodic cells of alternating semiconductor and contact, each with two interfaces and its own orientation of the contact, which takes the strain. The learned potential PET-MAD chose each cell's endings and arrangement. Our DFT code then relaxed all but the semiconductor's middle in r²SCAN (PAW, 480 eV). A barrier joins r²SCAN's Fermi level to the bulk's HSE06 band edges through the electrostatic potential in that middle, with spin–orbit coupling in the valence edge. It and the interface energy are means of the cell's two interfaces. The interface energy is against the bulk semiconductor and the strained contact, whose strain energy is the learned potential's, at the chemical potentials given, which are in the middle of any range that is left free, and against the pure element for any added atoms. That with no reservoir has each cell at the potentials that favour it least, of those that the two crystals allow. A relaxation has settled once its forces are under 0.12 eV/Å and the next step promises under 0.03 eV, or once they are under 0.35 eV/Å and two steps have gained under 0.03 eV.", "check_against_measurements": {"summary": "This method failed its comparison with measurements on such contacts. Against 47 published barriers of cleanly laid contacts on III–V crystals, nearly all pure metals and two on an antimony-covered face, it was 0.30 eV off (root mean square), and 0.19 eV too low on average. The difference between two contacts on one crystal was 0.22 eV off, which is worse than the 0.17 eV of predicting none, though the difference between two semiconductors under one metal did beat that. These compounds, the ordered alloys and interface energies are unchecked. So these values are this method's, and aren't known to be a real contact's.", "properties": {}}, "notes": ["every interface is clean and at 0 K; the search lets the outer 3 to 4 Å of each crystal mix, which for a reactive metal can take up most or all of the contact, as that may be only 11 Å thick", "the search is short and can miss the lowest arrangement, and the barriers have no image lowering or band bending", "the k-mesh is shifted to leave out the zone's centre, so states at a band's very edge aren't sampled; a negative barrier means that the Fermi level lies in the band, and its size is rough", "VASP supplied the band edges' small steps from the k-mesh to the true extrema, and the spin–orbit shift"], "caution": "Some of these results are doubtful; see the notes after them.", "electron_barrier_eV": 0.14, "hole_barrier_eV": 1.19, "hse06_band_gap_eV": 1.34, "interface_energy_J_per_m2": -0.06, "interface_energy_with_no_reservoir_J_per_m2": 0.51, "values_are": "means over the cells", "cells_without_a_result": 0, "barrier_standard_error_eV": 0.08, "barrier_standard_error_is": "from the 0.14 eV by which such a contact's cells usually scatter", "chemical_potentials_against_the_elements_eV": {"In": -0.38, "P": -0.38, "La": -1.74, "Pt": -0.87}, "cells": [{"contact_face": "(100)", "contact_strains_percent": [6.7, 6.7], "area_angstrom2": 69.7, "formula": "In31La18P37Pt33", "electron_barrier_eV": 0.23, "hole_barrier_eV": 1.1, "interface_energy_J_per_m2": -0.28, "k_mesh": [4, 4, 1], "largest_force_eV_per_angstrom": 0.098, "relaxation_settled": true, "thickest_mixed_layer_angstrom": 3.1, "contact_atoms": 51, "contact_atoms_over_3.6_angstrom_from_the_semiconductors": 20, "structure_from_the_learned_potential": {"lattice_angstrom": [[8.349, 0.0, 0.0], [0.0, 8.349, 0.0], [-1.875, 4.183, 40.314]], "species": ["Pt", "Pt", "Pt", "Pt", "Pt", "P", "Pt", "P", "Pt", "Pt", "La", "La", "La", "La", "Pt", "P", "P", "P", "In", "In", "In", "In", "P", "P", "P", "P", "In", "In", "In", "In", "P", "P", "P", "P", "In", "In", "In", "In", "P", "P", "P", "P", "In", "In", "In", "In", "P", "P", "P", "P", "In", "In", "In", "In", "P", "P", "P", "P", "In", "In", "In", "In", "P", "P", "P", "P", "In", "In", "In", "In", "P", "P", "P", "P", "In", "In", "La", "In", "La", "P", "Pt", "P", "P", "Pt", "P", "Pt", "Pt", "La", "La", "Pt", "Pt", "Pt", "Pt", "La", "La", "Pt", "Pt", "Pt", "Pt", "La", "La", "Pt", "Pt", "Pt", "Pt", "La", "La", "Pt", "Pt", "Pt", "Pt", "La", "La", "Pt", "Pt", "Pt", "Pt", "La", "La"], "cartesian_positions_angstrom": [[3.888, 0.547, -16.326], [6.203, 6.059, -15.932], [1.858, 2.298, -16.022], [8.15, 4.149, -15.93], [6.39, 1.615, -15.778], [4.057, 6.736, -15.535], [2.143, 5.56, -15.608], [8.333, 2.001, -14.669], [4.074, 2.153, -14.222], [8.236, 6.144, -14.106], [2.184, 8.3, -13.339], [6.23, 4.05, -13.245], [6.136, 8.269, -13.356], [2.066, 4.09, -13.098], [8.336, 1.999, -12.373], [4.178, 6.202, -12.014], [4.171, 2.027, -11.888], [0.015, 6.577, -11.838], [6.5, 2.043, -10.403], [1.834, 2.001, -10.395], [6.195, 6.285, -10.295], [2.18, 6.296, -10.271], [2.083, 4.131, -8.922], [6.248, 0.022, -8.842], [6.264, 4.146, -8.908], [2.109, 8.363, -8.812], [4.172, 4.162, -7.423], [4.189, 8.367, -7.341], [0.0, 4.185, -7.408], [-0.009, 8.329, -7.363], [4.176, 6.245, -5.921], [4.176, 2.108, -5.899], [0.001, 6.246, -5.902], [0.002, 2.091, -5.922], [6.262, 2.087, -4.428], [6.262, 6.262, -4.428], [2.087, 2.087, -4.428], [2.087, 6.262, -4.428], [6.262, 4.174, -2.952], [6.262, 0.0, -2.952], [2.087, 4.174, -2.952], [2.087, 0.0, -2.952], [0.0, 8.349, -1.476], [0.0, 4.174, -1.476], [4.174, 8.349, -1.476], [4.174, 4.174, -1.476], [0.0, 2.087, 0.0], [0.0, 6.262, 0.0], [4.174, 2.087, 0.0], [4.174, 6.262, 0.0], [2.087, 6.262, 1.476], [2.087, 2.087, 1.476], [6.262, 6.262, 1.476], [6.262, 2.087, 1.476], [2.087, 0.0, 2.952], [2.087, 4.174, 2.952], [6.262, 0.0, 2.952], [6.262, 4.174, 2.952], [4.174, 4.174, 4.428], [4.174, 8.349, 4.428], [0.0, 4.174, 4.428], [0.0, 0.0, 4.428], [4.104, 6.267, 5.87], [4.205, 2.079, 5.908], [-0.012, 6.258, 5.916], [0.064, 2.087, 5.954], [6.295, 2.055, 7.392], [6.206, 6.393, 7.274], [2.17, 2.088, 7.457], [2.049, 6.308, 7.405], [6.112, 4.251, 8.808], [6.146, 8.318, 8.944], [2.264, 4.221, 8.973], [2.233, 8.351, 9.046], [8.298, 4.855, 10.004], [8.307, 7.655, 10.159], [4.284, 6.395, 10.399], [5.196, 2.68, 10.714], [1.886, 2.226, 11.247], [7.431, 3.424, 12.118], [0.135, 8.246, 12.742], [6.394, 7.159, 12.676], [3.518, 4.31, 12.722], [5.852, 4.896, 12.92], [2.457, 0.217, 13.282], [3.787, 6.658, 13.477], [0.07, 2.415, 13.872], [0.799, 5.579, 13.666], [5.273, 1.34, 13.766], [4.0, 4.158, 15.01], [2.378, 1.896, 15.1], [6.297, 6.737, 15.048], [0.03, 0.267, 15.485], [3.043, 7.538, 16.166], [7.023, 3.622, 15.972], [4.278, 2.336, 16.993], [0.05, 6.222, 16.753], [6.143, 0.215, 16.982], [2.122, 4.223, 16.962], [5.096, 5.468, 17.908], [0.992, 1.496, 17.867], [4.168, 0.24, 18.849], [-0.046, 4.329, 18.698], [6.284, 2.264, 18.809], [2.023, 6.411, 18.752], [7.348, 7.495, 19.494], [3.202, 3.281, 19.7], [-0.066, 2.356, 20.669], [4.142, 6.409, 20.572], [2.036, 0.253, 20.525], [6.249, 4.393, 20.537], [0.968, 5.438, 21.403], [5.335, 1.151, 21.547], [-0.109, 0.099, 22.23], [4.188, 4.187, 22.315], [2.035, 2.361, 22.372], [6.287, 6.507, 22.273], [2.717, 7.904, 23.453], [6.947, 3.712, 23.581]]}, "structure_relaxed_in_r2scan": {"lattice_angstrom": [[8.349, 0.0, 0.0], [0.0, 8.349, 0.0], [-1.888, 4.185, 40.3]], "species": ["Pt", "Pt", "Pt", "Pt", "Pt", "P", "Pt", "P", "Pt", "Pt", "La", "La", "La", "La", "Pt", "P", "P", "P", "In", "In", "In", "In", "P", "P", "P", "P", "In", "In", "In", "In", "P", "P", "P", "P", "In", "In", "In", "In", "P", "P", "P", "P", "In", "In", "In", "In", "P", "P", "P", "P", "In", "In", "In", "In", "P", "P", "P", "P", "In", "In", "In", "In", "P", "P", "P", "P", "In", "In", "In", "In", "P", "P", "P", "P", "In", "In", "La", "In", "La", "P", "Pt", "P", "P", "Pt", "P", "Pt", "Pt", "La", "La", "Pt", "Pt", "Pt", "Pt", "La", "La", "Pt", "Pt", "Pt", "Pt", "La", "La", "Pt", "Pt", "Pt", "Pt", "La", "La", "Pt", "Pt", "Pt", "Pt", "La", "La", "Pt", "Pt", "Pt", "Pt", "La", "La"], "cartesian_positions_angstrom": [[3.887, 0.561, -16.381], [6.23, 6.069, -15.976], [1.865, 2.294, -16.032], [8.169, 4.157, -15.9], [6.392, 1.609, -15.758], [4.081, 6.775, -15.464], [2.138, 5.605, -15.656], [8.35, 1.989, -14.658], [4.071, 2.141, -14.258], [8.235, 6.134, -14.074], [2.158, 8.308, -13.326], [6.221, 4.031, -13.279], [6.104, 8.234, -13.352], [2.089, 4.103, -13.13], [8.349, 2.066, -12.35], [4.17, 6.21, -11.977], [4.161, 2.042, -11.918], [0.014, 6.564, -11.812], [6.459, 2.028, -10.45], [1.863, 2.026, -10.415], [6.197, 6.273, -10.282], [2.171, 6.287, -10.258], [2.091, 4.129, -8.896], [6.245, 0.025, -8.842], [6.264, 4.124, -8.908], [2.111, 8.376, -8.819], [4.18, 4.163, -7.422], [4.186, 8.366, -7.343], [-0.001, 4.181, -7.417], [-0.004, 8.335, -7.377], [4.177, 6.246, -5.91], [4.176, 2.109, -5.893], [-0.001, 6.249, -5.904], [-0.001, 2.093, -5.914], [6.262, 2.087, -4.428], [6.262, 6.262, -4.428], [2.087, 2.087, -4.428], [2.087, 6.262, -4.428], [6.262, 4.174, -2.952], [6.262, 0.0, -2.952], [2.087, 4.174, -2.952], [2.087, 0.0, -2.952], [0.0, 8.349, -1.476], [0.0, 4.174, -1.476], [4.174, 8.349, -1.476], [4.174, 4.174, -1.476], [0.0, 2.087, 0.0], [0.0, 6.262, 0.0], [4.174, 2.087, 0.0], [4.174, 6.262, 0.0], [2.087, 6.262, 1.476], [2.087, 2.087, 1.476], [6.262, 6.262, 1.476], [6.262, 2.087, 1.476], [2.087, 0.0, 2.952], [2.087, 4.174, 2.952], [6.262, 0.0, 2.952], [6.262, 4.174, 2.952], [4.174, 4.174, 4.428], [4.174, 8.349, 4.428], [0.0, 4.174, 4.428], [0.0, 0.0, 4.428], [4.109, 6.27, 5.869], [4.205, 2.079, 5.899], [0.004, 6.261, 5.91], [0.061, 2.086, 5.943], [6.297, 2.058, 7.388], [6.214, 6.4, 7.277], [2.167, 2.086, 7.453], [2.063, 6.305, 7.429], [6.098, 4.246, 8.793], [6.161, 8.343, 8.94], [2.28, 4.197, 8.964], [2.256, 8.364, 9.049], [8.305, 4.828, 9.975], [8.332, 7.622, 10.16], [4.315, 6.446, 10.429], [5.178, 2.692, 10.732], [1.896, 2.247, 11.295], [7.429, 3.424, 12.106], [0.141, 8.201, 12.76], [6.382, 7.152, 12.598], [3.529, 4.378, 12.648], [5.89, 4.892, 13.022], [2.462, 0.22, 13.314], [3.78, 6.673, 13.558], [0.027, 2.383, 13.878], [0.83, 5.53, 13.75], [5.317, 1.31, 13.753], [3.991, 4.107, 14.986], [2.339, 1.881, 15.116], [6.317, 6.73, 15.076], [0.012, 0.257, 15.513], [3.059, 7.587, 16.201], [6.947, 3.645, 15.955], [4.254, 2.328, 17.014], [0.096, 6.178, 16.739], [6.12, 0.256, 16.977], [2.084, 4.174, 16.918], [5.065, 5.464, 17.866], [0.931, 1.524, 17.869], [4.164, 0.226, 18.87], [-0.047, 4.314, 18.71], [6.276, 2.269, 18.806], [2.026, 6.388, 18.744], [7.328, 7.458, 19.486], [3.193, 3.294, 19.712], [-0.083, 2.349, 20.684], [4.116, 6.39, 20.58], [2.036, 0.245, 20.521], [6.247, 4.415, 20.522], [0.95, 5.455, 21.388], [5.364, 1.172, 21.534], [-0.104, 0.048, 22.221], [4.218, 4.165, 22.338], [2.023, 2.37, 22.379], [6.223, 6.535, 22.298], [2.769, 7.904, 23.411], [6.956, 3.729, 23.56]]}}, {"contact_face": "(311)", "contact_strains_percent": [6.7, -3.5], "area_angstrom2": 52.3, "formula": "In24La12P27Pt20", "electron_barrier_eV": 0.04, "hole_barrier_eV": 1.3, "interface_energy_J_per_m2": 0.06, "rough_electron_barriers_at_the_semiconductors_upper_and_lower_faces_from_the_field_in_its_middle_eV": [-0.09, 0.16], "k_mesh": [6, 4, 1], "largest_force_eV_per_angstrom": 0.108, "relaxation_settled": true, "thickest_mixed_layer_angstrom": 3.2, "contact_atoms": 32, "contact_atoms_over_3.6_angstrom_from_the_semiconductors": 15, "structure_from_the_learned_potential": {"lattice_angstrom": [[4.174, 4.174, 0.0], [-8.349, 4.174, 0.0], [-3.013, 1.196, 37.869]], "species": ["La", "Pt", "P", "La", "Pt", "Pt", "La", "P", "P", "Pt", "La", "In", "In", "In", "P", "P", "P", "In", "In", "In", "P", "P", "P", "In", "In", "In", "P", "P", "P", "In", "In", "In", "P", "P", "P", "In", "In", "In", "P", "P", "P", "In", "In", "In", "P", "P", "P", "In", "In", "In", "P", "P", "P", "In", "In", "In", "Pt", "P", "P", "P", "La", "La", "La", "Pt", "Pt", "Pt", "Pt", "Pt", "Pt", "Pt", "La", "Pt", "La", "La", "Pt", "Pt", "Pt", "La", "Pt", "La", "Pt", "Pt", "Pt"], "cartesian_positions_angstrom": [[1.327, 4.368, -15.736], [-6.18, 3.699, -15.306], [-6.526, 5.902, -14.263], [-1.693, 3.352, -14.088], [-0.457, 6.235, -13.964], [-4.44, 4.986, -13.442], [-4.307, 8.097, -12.987], [1.209, 5.142, -12.658], [-2.428, 5.802, -12.575], [0.881, 2.796, -12.432], [-4.357, 3.254, -11.126], [-1.141, 2.123, -10.673], [-6.085, 6.336, -10.237], [-3.155, 6.251, -10.074], [-2.138, 4.082, -9.027], [-6.278, 4.121, -8.832], [2.148, 4.391, -8.931], [-4.145, 4.091, -7.336], [4.108, 4.214, -7.323], [0.001, 4.217, -7.491], [-4.173, 6.238, -5.932], [0.013, 2.16, -5.933], [-4.185, 2.03, -5.892], [-2.087, 2.087, -4.428], [-2.087, 6.262, -4.428], [-6.262, 6.262, -4.428], [-2.087, 4.174, -2.952], [-6.262, 4.174, -2.952], [2.087, 4.174, -2.952], [4.174, 4.174, -1.476], [0.0, 4.174, -1.476], [-4.174, 4.174, -1.476], [0.0, 2.087, 0.0], [-4.174, 2.087, 0.0], [-4.174, 6.262, 0.0], [-2.087, 6.262, 1.476], [2.087, 2.087, 1.476], [-2.087, 2.087, 1.476], [-6.262, 4.174, 2.952], [2.087, 4.174, 2.952], [-2.087, 4.174, 2.952], [0.0, 4.174, 4.428], [-4.174, 4.174, 4.428], [0.0, 0.0, 4.428], [-4.15, 2.085, 5.911], [-4.198, 6.267, 5.92], [0.008, 2.08, 5.937], [2.082, 2.08, 7.421], [-2.08, 2.066, 7.398], [-2.084, 6.299, 7.325], [2.065, 4.158, 8.944], [-2.114, 4.214, 8.806], [-6.204, 4.146, 8.901], [-4.127, 4.252, 10.415], [-0.115, 4.261, 10.381], [-4.108, 8.301, 10.346], [-2.146, 2.424, 11.343], [-0.179, 6.244, 12.171], [0.113, 2.046, 12.034], [-4.364, 6.251, 11.982], [-1.949, 3.94, 13.86], [-6.325, 3.987, 13.551], [2.05, 4.182, 13.096], [-0.017, 6.029, 14.56], [0.115, 1.832, 14.422], [-2.441, 6.721, 16.126], [-1.937, 1.577, 16.113], [-0.437, 5.173, 17.056], [-4.119, 5.821, 14.286], [-7.674, 5.009, 16.939], [-3.78, 3.813, 17.204], [0.657, 3.244, 18.528], [-2.633, 6.831, 18.938], [2.568, 2.927, 16.324], [-5.795, 5.639, 19.021], [-1.808, 3.906, 19.438], [0.199, 5.718, 19.686], [3.05, 5.154, 19.362], [-4.235, 4.098, 20.535], [0.999, 3.128, 21.495], [-2.824, 2.394, 21.97], [-6.716, 4.338, 21.484], [-4.552, 6.653, 21.304]]}, "structure_relaxed_in_r2scan": {"lattice_angstrom": [[4.174, 4.174, 0.0], [-8.349, 4.174, 0.0], [-2.92, 1.182, 37.903]], "species": ["La", "Pt", "P", "La", "Pt", "Pt", "La", "P", "P", "Pt", "La", "In", "In", "In", "P", "P", "P", "In", "In", "In", "P", "P", "P", "In", "In", "In", "P", "P", "P", "In", "In", "In", "P", "P", "P", "In", "In", "In", "P", "P", "P", "In", "In", "In", "P", "P", "P", "In", "In", "In", "P", "P", "P", "In", "In", "In", "Pt", "P", "P", "P", "La", "La", "La", "Pt", "Pt", "Pt", "Pt", "Pt", "Pt", "Pt", "La", "Pt", "La", "La", "Pt", "Pt", "Pt", "La", "Pt", "La", "Pt", "Pt", "Pt"], "cartesian_positions_angstrom": [[1.336, 4.397, -15.735], [-6.219, 3.723, -15.311], [-6.558, 5.907, -14.344], [-1.745, 3.388, -14.122], [-0.487, 6.243, -14.021], [-4.464, 5.064, -13.431], [-4.306, 8.15, -12.982], [1.212, 5.132, -12.729], [-2.435, 5.811, -12.537], [0.946, 2.762, -12.449], [-4.391, 3.232, -11.184], [-1.108, 2.174, -10.664], [-6.055, 6.352, -10.231], [-3.166, 6.239, -10.004], [-2.14, 4.062, -8.99], [-6.269, 4.124, -8.827], [2.162, 4.399, -8.911], [-4.155, 4.07, -7.333], [4.125, 4.211, -7.32], [0.021, 4.211, -7.502], [-4.172, 6.232, -5.916], [0.013, 2.155, -5.91], [-4.185, 2.016, -5.873], [-2.087, 2.087, -4.428], [-2.087, 6.262, -4.428], [-6.262, 6.262, -4.428], [-2.087, 4.174, -2.952], [-6.262, 4.174, -2.952], [2.087, 4.174, -2.952], [4.174, 4.174, -1.476], [0.0, 4.174, -1.476], [-4.174, 4.174, -1.476], [0.0, 2.087, 0.0], [-4.174, 2.087, 0.0], [-4.174, 6.262, 0.0], [-2.087, 6.262, 1.476], [2.087, 2.087, 1.476], [-2.087, 2.087, 1.476], [-6.262, 4.174, 2.952], [2.087, 4.174, 2.952], [-2.087, 4.174, 2.952], [0.0, 4.174, 4.428], [-4.174, 4.174, 4.428], [0.0, 0.0, 4.428], [-4.143, 2.092, 5.89], [-4.207, 6.276, 5.907], [0.01, 2.084, 5.93], [2.083, 2.123, 7.445], [-2.082, 2.072, 7.41], [-2.08, 6.348, 7.299], [2.06, 4.198, 8.977], [-2.096, 4.257, 8.744], [-6.18, 4.166, 8.884], [-4.073, 4.266, 10.393], [-0.16, 4.236, 10.385], [-4.086, 8.311, 10.346], [-2.148, 2.568, 11.492], [-0.179, 6.233, 12.131], [0.084, 2.015, 12.029], [-4.448, 6.265, 11.933], [-1.965, 3.824, 14.116], [-6.289, 3.93, 13.481], [2.001, 4.111, 13.103], [-0.12, 5.953, 14.514], [0.157, 1.718, 14.413], [-2.455, 6.684, 16.107], [-1.986, 1.423, 16.047], [-0.477, 5.078, 17.03], [-4.108, 5.793, 14.201], [-7.721, 4.977, 16.941], [-3.819, 3.726, 17.287], [0.696, 3.272, 18.553], [-2.687, 6.789, 18.937], [2.617, 2.798, 16.35], [-5.838, 5.565, 19.031], [-1.778, 3.908, 19.477], [0.208, 5.767, 19.616], [3.074, 5.18, 19.376], [-4.214, 4.113, 20.527], [1.041, 3.104, 21.479], [-2.782, 2.449, 21.94], [-6.689, 4.319, 21.453], [-4.532, 6.644, 21.349]]}}, {"contact_face": "(111)", "contact_strains_percent": [6.7, 2.7], "area_angstrom2": 87.1, "formula": "In40La18P44Pt32", "electron_barrier_eV": 0.16, "hole_barrier_eV": 1.18, "interface_energy_J_per_m2": 0.03, "k_mesh": [6, 2, 1], "largest_force_eV_per_angstrom": 0.084, "relaxation_settled": true, "thickest_mixed_layer_angstrom": 2.6, "contact_atoms": 50, "contact_atoms_over_3.6_angstrom_from_the_semiconductors": 22, "structure_from_the_learned_potential": {"lattice_angstrom": [[4.174, 4.174, 0.0], [-12.523, 8.349, 0.0], [4.245, -3.495, 37.03]], "species": ["La", "La", "La", "P", "Pt", "Pt", "Pt", "La", "La", "La", "P", "Pt", "P", "Pt", "Pt", "P", "La", "Pt", "In", "In", "In", "In", "In", "P", "P", "P", "P", "P", "In", "In", "In", "In", "In", "P", "P", "P", "P", "P", "In", "In", "In", "In", "In", "P", "P", "P", "P", "P", "In", "In", "In", "In", "In", "P", "P", "P", "P", "P", "In", "In", "In", "In", "In", "P", "P", "P", "P", "P", "In", "In", "In", "In", "In", "P", "P", "P", "P", "P", "In", "In", "In", "In", "In", "P", "P", "P", "P", "P", "In", "In", "In", "In", "In", "P", "Pt", "P", "P", "P", "La", "La", "La", "P", "La", "La", "Pt", "Pt", "Pt", "Pt", "Pt", "Pt", "Pt", "Pt", "Pt", "Pt", "Pt", "Pt", "La", "La", "La", "Pt", "Pt", "Pt", "La", "La", "La", "Pt", "Pt", "Pt", "Pt", "Pt", "Pt", "Pt", "Pt", "Pt"], "cartesian_positions_angstrom": [[-4.049, 5.893, -16.92], [-9.569, 6.864, -14.873], [1.53, 3.852, -15.161], [-1.903, 5.012, -13.991], [-8.47, 10.261, -14.351], [-1.398, 2.712, -14.433], [-3.103, 8.633, -14.121], [-6.051, 7.312, -13.621], [-11.752, 9.059, -13.5], [-4.517, 3.374, -13.48], [-4.424, 9.602, -12.402], [2.496, 3.314, -12.437], [2.027, 5.616, -12.577], [-8.801, 7.75, -12.206], [-3.237, 6.176, -12.53], [-8.366, 10.016, -12.067], [-0.484, 3.9, -11.66], [-2.592, 8.736, -11.338], [-5.093, 6.446, -10.521], [-6.292, 10.462, -10.499], [1.76, 1.888, -10.277], [-1.751, 6.384, -10.178], [-2.94, 2.057, -10.078], [-6.156, 8.336, -9.037], [-6.266, 4.425, -8.94], [-2.031, 4.133, -8.861], [2.013, 4.089, -8.829], [-10.442, 8.229, -8.8], [-0.032, -0.059, -7.361], [-4.182, 8.447, -7.423], [-8.243, 8.298, -7.473], [0.013, 4.116, -7.269], [-4.179, 4.253, -7.4], [-0.009, 2.018, -5.878], [-8.336, 6.292, -5.899], [-8.346, 10.366, -5.933], [-0.012, 6.296, -5.932], [-4.16, 6.336, -5.933], [-6.262, 10.436, -4.428], [-2.087, 6.262, -4.428], [-6.262, 6.262, -4.428], [2.087, 2.087, -4.428], [-2.087, 2.087, -4.428], [-10.436, 8.349, -2.952], [-6.262, 4.174, -2.952], [-6.262, 8.349, -2.952], [2.087, 4.174, -2.952], [-2.087, 4.174, -2.952], [-4.174, 8.349, -1.476], [0.0, 4.174, -1.476], [-4.174, 4.174, -1.476], [-8.349, 8.349, -1.476], [0.0, 0.0, -1.476], [-8.349, 6.262, 0.0], [0.0, 6.262, 0.0], [-4.174, 6.262, 0.0], [-8.349, 10.436, 0.0], [0.0, 2.087, 0.0], [-2.087, 6.262, 1.476], [2.087, 2.087, 1.476], [-2.087, 2.087, 1.476], [-6.262, 6.262, 1.476], [-6.262, 10.436, 1.476], [-6.262, 4.174, 2.952], [2.087, 4.174, 2.952], [-2.087, 4.174, 2.952], [-6.262, 8.349, 2.952], [-10.436, 8.349, 2.952], [0.0, 4.174, 4.428], [-8.349, 8.349, 4.428], [0.0, 0.0, 4.428], [-4.174, 4.174, 4.428], [-4.174, 8.349, 4.428], [0.017, 6.27, 5.892], [-8.368, 10.428, 5.917], [-0.013, 2.086, 5.911], [-4.156, 6.263, 5.923], [-8.36, 6.259, 5.921], [2.062, 2.118, 7.394], [-6.259, 6.216, 7.363], [-6.285, 10.45, 7.378], [-2.099, 2.088, 7.4], [-2.042, 6.252, 7.373], [-10.577, 8.356, 8.868], [2.001, 4.186, 8.894], [-2.011, 4.193, 8.868], [-6.256, 8.314, 8.834], [-2.0, 8.33, 8.898], [-4.036, 4.229, 10.365], [-8.423, 8.361, 10.166], [-0.024, 4.003, 10.505], [-4.137, 8.19, 10.25], [-0.159, 0.326, 10.416], [0.34, 6.324, 11.928], [-0.169, 2.135, 12.462], [-8.428, 10.392, 11.807], [-8.238, 6.228, 11.713], [-4.074, 6.251, 12.072], [-2.132, 8.477, 13.218], [-6.298, 8.256, 13.026], [-2.056, 4.236, 13.69], [0.128, 1.833, 14.734], [-10.54, 8.297, 13.068], [2.009, 4.122, 13.449], [-0.186, 6.514, 14.165], [-8.385, 10.252, 14.114], [-8.751, 6.232, 13.994], [-0.458, 2.634, 16.836], [-6.452, 10.484, 16.11], [-1.684, 7.945, 16.085], [-6.092, 6.473, 15.471], [-4.35, 8.629, 15.979], [-0.971, 5.306, 16.424], [-8.435, 12.366, 15.866], [-3.142, 3.21, 16.403], [-10.382, 10.382, 15.922], [1.764, 4.702, 17.735], [-8.213, 7.973, 16.357], [-3.869, 6.074, 17.338], [-8.756, 10.523, 18.207], [-6.987, 5.506, 18.081], [-1.882, 4.067, 18.628], [-10.874, 8.496, 18.404], [-5.778, 8.974, 18.573], [-0.874, 7.305, 18.816], [-9.545, 9.805, 20.799], [-3.578, 8.141, 20.389], [-2.651, 2.642, 20.786], [-9.843, 12.597, 20.683], [-8.548, 6.671, 20.288], [-3.202, 5.368, 20.599], [-7.272, 11.247, 20.578], [-5.826, 6.115, 20.479], [-0.474, 5.0, 20.757]]}, "structure_relaxed_in_r2scan": {"lattice_angstrom": [[4.174, 4.174, 0.0], [-12.523, 8.349, 0.0], [4.34, -3.641, 37.013]], "species": ["La", "La", "La", "P", "Pt", "Pt", "Pt", "La", "La", "La", "P", "Pt", "P", "Pt", "Pt", "P", "La", "Pt", "In", "In", "In", "In", "In", "P", "P", "P", "P", "P", "In", "In", "In", "In", "In", "P", "P", "P", "P", "P", "In", "In", "In", "In", "In", "P", "P", "P", "P", "P", "In", "In", "In", "In", "In", "P", "P", "P", "P", "P", "In", "In", "In", "In", "In", "P", "P", "P", "P", "P", "In", "In", "In", "In", "In", "P", "P", "P", "P", "P", "In", "In", "In", "In", "In", "P", "P", "P", "P", "P", "In", "In", "In", "In", "In", "P", "Pt", "P", "P", "P", "La", "La", "La", "P", "La", "La", "Pt", "Pt", "Pt", "Pt", "Pt", "Pt", "Pt", "Pt", "Pt", "Pt", "Pt", "Pt", "La", "La", "La", "Pt", "Pt", "Pt", "La", "La", "La", "Pt", "Pt", "Pt", "Pt", "Pt", "Pt", "Pt", "Pt", "Pt"], "cartesian_positions_angstrom": [[-3.76, 5.886, -15.867], [-9.584, 6.85, -14.908], [1.582, 4.032, -15.106], [-1.599, 5.089, -13.941], [-8.429, 10.248, -14.34], [-1.367, 2.798, -14.405], [-3.082, 8.678, -14.108], [-6.192, 7.461, -13.593], [-11.696, 9.157, -13.724], [-4.51, 3.419, -13.195], [-4.495, 9.629, -12.427], [2.645, 3.471, -12.418], [2.074, 5.72, -12.543], [-8.887, 7.792, -12.262], [-3.268, 6.136, -12.615], [-8.387, 10.033, -12.056], [-0.419, 3.924, -11.567], [-2.709, 8.722, -11.31], [-5.117, 6.404, -10.594], [-6.292, 10.409, -10.495], [1.721, 1.801, -10.401], [-1.692, 6.455, -10.18], [-2.89, 2.073, -9.983], [-6.158, 8.28, -9.036], [-6.309, 4.444, -8.903], [-2.043, 4.211, -8.867], [2.023, 4.037, -8.865], [-10.424, 8.214, -8.831], [-0.025, -0.07, -7.396], [-4.203, 8.416, -7.395], [-8.239, 8.274, -7.475], [0.027, 4.107, -7.29], [-4.208, 4.232, -7.408], [-0.012, 2.009, -5.882], [-8.343, 6.277, -5.885], [-8.346, 10.36, -5.936], [-0.008, 6.284, -5.925], [-4.168, 6.304, -5.916], [-6.262, 10.436, -4.428], [-2.087, 6.262, -4.428], [-6.262, 6.262, -4.428], [2.087, 2.087, -4.428], [-2.087, 2.087, -4.428], [-10.436, 8.349, -2.952], [-6.262, 4.174, -2.952], [-6.262, 8.349, -2.952], [2.087, 4.174, -2.952], [-2.087, 4.174, -2.952], [-4.174, 8.349, -1.476], [0.0, 4.174, -1.476], [-4.174, 4.174, -1.476], [-8.349, 8.349, -1.476], [0.0, 0.0, -1.476], [-8.349, 6.262, 0.0], [0.0, 6.262, 0.0], [-4.174, 6.262, 0.0], [-8.349, 10.436, 0.0], [0.0, 2.087, 0.0], [-2.087, 6.262, 1.476], [2.087, 2.087, 1.476], [-2.087, 2.087, 1.476], [-6.262, 6.262, 1.476], [-6.262, 10.436, 1.476], [-6.262, 4.174, 2.952], [2.087, 4.174, 2.952], [-2.087, 4.174, 2.952], [-6.262, 8.349, 2.952], [-10.436, 8.349, 2.952], [0.0, 4.174, 4.428], [-8.349, 8.349, 4.428], [0.0, 0.0, 4.428], [-4.174, 4.174, 4.428], [-4.174, 8.349, 4.428], [0.016, 6.273, 5.891], [-8.365, 10.431, 5.908], [-0.014, 2.089, 5.907], [-4.156, 6.266, 5.91], [-8.349, 6.26, 5.913], [2.071, 2.114, 7.397], [-6.249, 6.235, 7.372], [-6.278, 10.45, 7.377], [-2.098, 2.104, 7.406], [-2.049, 6.282, 7.376], [-10.551, 8.35, 8.856], [1.997, 4.196, 8.872], [-2.04, 4.227, 8.855], [-6.232, 8.329, 8.837], [-2.003, 8.351, 8.906], [-4.048, 4.265, 10.394], [-8.396, 8.332, 10.179], [-0.052, 4.08, 10.482], [-4.126, 8.234, 10.292], [-0.145, 0.282, 10.386], [0.441, 6.392, 11.957], [-0.163, 2.18, 12.367], [-8.501, 10.357, 11.758], [-8.173, 6.24, 11.778], [-4.051, 6.296, 12.086], [-2.112, 8.546, 13.307], [-6.301, 8.219, 13.12], [-2.041, 4.234, 13.698], [0.13, 1.758, 14.618], [-10.582, 8.271, 13.019], [2.006, 4.102, 13.278], [-0.184, 6.51, 14.182], [-8.416, 10.195, 14.056], [-8.823, 6.254, 14.049], [-0.628, 2.617, 16.571], [-6.561, 10.526, 16.113], [-1.766, 7.94, 16.142], [-6.226, 6.47, 15.588], [-4.444, 8.606, 16.013], [-1.082, 5.312, 16.409], [-8.573, 12.344, 15.795], [-3.245, 3.211, 16.46], [-10.453, 10.424, 15.824], [1.581, 4.606, 17.815], [-8.353, 7.966, 16.479], [-3.915, 6.047, 17.41], [-8.814, 10.577, 18.179], [-7.016, 5.43, 18.133], [-1.752, 3.936, 18.622], [-11.249, 8.805, 18.241], [-5.827, 9.106, 18.581], [-0.84, 7.26, 18.846], [-9.244, 9.534, 20.654], [-3.576, 8.097, 20.41], [-2.468, 2.588, 20.805], [-9.641, 12.506, 20.746], [-8.435, 6.667, 20.267], [-3.082, 5.324, 20.522], [-7.122, 11.317, 20.502], [-5.712, 6.073, 20.452], [-0.329, 4.879, 20.681]]}}], "notes_on_the_results": {"notes": ["in cells 1, 2 and 3 the two interfaces together are rich in the semiconductor's anions, as the search could choose among a face's endings and add atoms; a real contact with fewer to draw on could have another barrier", "at electron barriers under 0.09 eV the Fermi level is inside r²SCAN's own conduction band, whose electrons may hold the barrier up", "in all of its cells the two crystals have mixed, so the interface isn't abrupt: the barrier there is that of the mixed layer found, and not of the contact's own crystal and face, and the interface energy includes the heat of that reaction, as far as this thin cell and short search let it go", "the search could add or remove atoms at the chemical potentials given, as if from a reservoir, and the interface energy includes what that gained; had the two crystals been their only source, with pure elements left over, the same cells would give 0.51 J/m², or less if those elements reacted in turn"]}, "run_times": ["structure search with the learned potential PET-MAD, 3 runs (83 to 134 atoms): 371 to 512 s each on 16 vCPUs (Intel Xeon).", "r²SCAN relaxation in our DFT code, 3 runs (83 to 134 atoms): 72 to 238 s each on 16 vCPUs (AMD EPYC).", "r²SCAN single point in our DFT code (119 atoms): 808 s on 16 vCPUs (AMD EPYC).", "r²SCAN single point in our DFT code, 2 runs (83 to 134 atoms): 133 to 153 s each on 16 vCPUs (AMD EPYC, Intel Xeon)."]}